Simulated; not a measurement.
{"formula": "CsCd4As3", "space_group": "R-3m", "property": "plasma frequency and Fermi velocity", "method": {"name": "r²SCAN+rVV10", "program": "The DFT code and BoltzTraP2 26.3.1", "known_error": "In our tests on 28 metals, its plasma frequencies missed the measured ones by 13% in the median and were mostly too high, most of all in the magnets Fe and FeSn, at 1.7 and 2.6 times the measured."}, "caution": "Some of these results are doubtful; see the notes after them.", "values": {"plasma_frequency_eV": null, "rms_fermi_velocity_1e5_m_per_s": null, "resistivity_times_mean_free_path_1e-16_ohm_m2": null}, "structure": {"cell": {"a": 4.489, "c": 38.111}, "sites": [["Cs", "3a", 0, 0, 0], ["Cd", "6c", 0, 0, 0.1964], ["Cd", "6c", 0, 0, 0.4164], ["As", "3b", 0, 0, 0.5], ["As", "6c", 0, 0, 0.2659]], "relaxed_in": "r²SCAN+rVV10", "starting_structure": "a calculated one from the Open Quantum Materials Database"}, "ground_state": {"method": "r²SCAN+rVV10", "program": "dft", "energy_above_hull_meV_per_atom": 16, "magnetic_order": "none"}, "notes_on_the_results": {"notes": ["BoltzTraP2 interpolated the bands from 765 irreducible k-points. The sums over the Fermi surface are at 300 K, without spin–orbit coupling. The plasma frequency is Drude's, unscreened. All electrons are taken to have one mean free path λ, which isn't calculated. Correlations that make electrons heavier are left out. The figures below failed a check, so they are only a guide, and aren't given as values.", "The plasma frequency is 0.39 eV in the ab plane and 0.10 along c, with a root mean square of 0.32. The root-mean-square velocity is 3.09 × 10⁵ m/s. On their own k-mesh, these sums have 0.012 states per eV and atom at the Fermi level.", "The resistivity times λ is 1300 × 10⁻¹⁶ Ω m² in the ab plane and 9200 along c, with a harmonic mean of 1800. A product of over 999 isn't given as a value, since it is only rough, and the k-mesh's noise can make it far too low.", "With under 0.02 states per eV and atom at the Fermi level the sums are unsure, since the k-meshes may miss or misjudge such small pockets of carriers. The valence and conduction bands overlap by next to nothing, if at all, so the number of carriers depends strongly on the temperature.", "A plasma frequency under 0.2 eV may be mostly the k-mesh's noise.", "The remaining notes are on the crystal's structure and ground state.", "The crystal lies 16 meV per atom above another structure of this formula, a measured one (COD 4326065) in space group P4/mmm.", "The ground state's bands, in r²SCAN+rVV10, touch or overlap only slightly, and that functional can close a real gap."]}, "run_times": {"this_property": ["r²SCAN+rVV10 single point with band energies (8 atoms, 196 k-points, bands at 49 k-points): 25 s on 4 vCPUs (Intel Xeon).", "r²SCAN+rVV10 single point with band energies, 6 runs (8 atoms, 196 k-points): from 14 s (bands at 320 k-points) to 1.7 min (bands at 765 k-points) on 16 vCPUs (Intel Xeon), summing to 4.5 min.", "BoltzTraP2, band interpolation and Boltzmann transport, 4 runs (8 atoms, 6 bands): from 3 s (49 irreducible k-points) to 5 s (765 irreducible k-points) on 4 vCPUs (Intel Xeon), summing to 15 s.", "Together these used 75 vCPU-minutes."]}}